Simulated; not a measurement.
{"formula": "VSbO4", "space_group": "I4_1md", "property": "electric field gradients and quadrupole couplings", "method": {"name": "r²SCAN", "program": "dft", "known_error": "In our tests on 74 crystals, none a known magnet or with a U, 83 quadrupole couplings lay typically 10% from the measured ones, but small ones can be far off, and in four salts with nearly degenerate d orbitals Fe's Mössbauer splittings were mostly 1.6 to 3 times too large."}, "notes": ["The gradients are for atoms at rest. Vzz is the tensor's principal value of largest size. A coupling is the size of eQVzz/h, for the isotope's tabulated quadrupole moment Q (Stone, IAEA, INDC(NDS)-0833, 2021). A site's number counts its element's sites in the structure's order.", "Spin–orbit coupling is left out, which can move the gradients at and beside Sb. In our tests it moved some heavy elements' by next to nothing, and Bi's in Bi₂Se₃ by over half.", "The gradients are those of the magnetic state, whose order, uneven filling of the orbitals or slight distortion can give a site a gradient or an asymmetry that the structure's symmetry forbids. Where it makes a site's atoms differ, the largest is given. An NQR line leaves out the hyperfine field of that order, which would split it.", "The remaining notes are on the crystal's structure and ground state.", "r²SCAN can choose the wrong magnetic order, or give one to a crystal that really has none."], "caution": "Some of these results are doubtful; see the notes after them.", "structure": {"cell": {"a": 6.517, "c": 6.215}, "sites": [["V", "4a", 0, 0, 0], ["Sb", "4a", 0, 0, 0.4862], ["O", "8b", 0, 0.1923, 0.7371], ["O", "8b", 0, 0.1983, 0.2463]], "relaxed_in": "r²SCAN", "starting_structure": "a calculated one from the Materials Project"}, "values": {"sites": {"V": {"Vzz_1e21_V_per_m2": -7.34, "asymmetry": 0.82, "isotope": "51V", "quadrupole_coupling_size_MHz": 9.23, "highest_NQR_line_MHz": 1.84}, "Sb": {"Vzz_1e21_V_per_m2": -5.09, "asymmetry": 0.69, "Vzz_axis": "along c", "isotope": "121Sb", "quadrupole_coupling_size_MHz": 66.9, "highest_NQR_line_MHz": 18.6}, "O1": {"Vzz_1e21_V_per_m2": -10.5, "asymmetry": 0.85, "isotope": "17O", "quadrupole_coupling_size_MHz": 6.5, "highest_NQR_line_MHz": 1.76}, "O2": {"Vzz_1e21_V_per_m2": 7.64, "asymmetry": 0.79, "isotope": "17O", "quadrupole_coupling_size_MHz": 4.73, "highest_NQR_line_MHz": 1.29}}}, "ground_state": {"method": "r²SCAN", "program": "dft", "energy_above_hull_meV_per_atom": 0, "magnetic_order": "ferromagnetic"}, "notes_on_the_results": {"notes": ["By Löwdin's projections, Sb's p orbital along the axis of Vzz holds 0.58 electrons, and the two across it 0.58 each on average. These counts move charge from anions to cations, so they compare only between sites with like neighbours, and to about 0.03 electron. In our tests an imbalance of under 0.2 electron followed the gradient poorly.", "Where the asymmetry is near 1, Vzz's sign and axis say little.", "The remaining notes are on the crystal's structure and ground state.", "The gap depends on the magnetic order: on the k-points of the final runs in r²SCAN, an order with opposed spins at +2.3 meV per V has a gap about 0.3 eV wider than the given order's.", "Without a U, the gap in r²SCAN of a compound with moments on an open d shell can be several times too narrow."]}, "run_times": {"this_property": ["r²SCAN single point with electric field gradients (12 atoms, 256 k-points, spin-polarised): 31 s on 4 vCPUs (AMD EPYC).", "r²SCAN single point (12 atoms, 256 k-points, spin-polarised): 37 s on 4 vCPUs (AMD EPYC).", "Together these used 4.5 vCPU-minutes."]}}